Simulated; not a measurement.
{"formula": "CaAu3Al7", "space_group": "R-3c", "property": "Bader charges", "method": {"name": "r²SCAN, with Bader's analysis of the density", "program": "our DFT code", "known_error": "In our tests on over 100 crystals, our DFT code's and VASP's mean charges of an element differed by 0.01 e in the median, and by about 0.3 e at most, in perchlorates, where our DFT code's match a calculation with all the electrons."}, "notes": ["A Bader charge is not an oxidation state: in a salt it's usually smaller, and in an alloy it also counts how the atoms share the space.", "Our own script averages the atoms' charges, and gives any maximum of the density on a bond between two like atoms of a non-metal or metalloid to those atoms.", "Electrons between the atoms, as in an electride, count as an atom's unless the density has a maximum there.", "The values leave out spin–orbit coupling."], "values": {"mean_charges_e": {"Ca": 1.39, "Au": -3.56, "Al": 1.33}, "mean_basin_volumes_Å3": {"Ca": 13.4, "Au": 36.9, "Al": 10.7}}, "structure": {"cell": {"a": 8.05, "c": 21.234}, "sites": [["Ca", "6b", 0, 0, 0], ["Au", "18e", 0.3254, 0, 0.25], ["Al", "6a", 0, 0, 0.25], ["Al", "36f", 0.0099, 0.2049, 0.1377]], "relaxed_in": "r²SCAN", "starting_structure": "a calculated one from the Materials Cloud three-dimensional crystals database, as copied in the data set Massive Atomic Diversity"}, "ground_state": {"method": "r²SCAN", "program": "our DFT code", "energy_above_hull_meV_per_atom": 13, "magnetic_order": "none"}, "run_times": {"this_property": ["Our DFT code, r²SCAN single point with Bader charges (22 atoms, 6×6×6 k-mesh): 14 s on 16 vCPUs (AMD EPYC)."]}}